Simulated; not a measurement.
{"formula": "RbLiBaCl4", "space_group": "P2_1/m", "property": "effective masses", "method": {"name": "r²SCAN+rVV10 without spin–orbit coupling or phonons, as the bare bands' conductivity masses, averaged over each edge's carriers at 300 K", "program": "The DFT code and BoltzTraP2 26.3.1", "known_error": "In our tests against HSE06 with spin–orbit coupling, r²SCAN's mean masses were 8% off for the electrons of 12 semiconductors and 13% off for the holes of nine, which were mostly too light."}, "notes": ["A carrier's mass is the harmonic mean over directions.", "The distance to the next band is the least at one k-point, among the states within 0.1 eV of the edge.", "The remaining notes are on the crystal's structure and ground state.", "The gap of a halide in r²SCAN+rVV10 is typically 25 to 35% too narrow, by our tests."], "structure": {"cell": {"a": 6.585, "b": 6.846, "c": 9.112, "beta": 111.32}, "sites": [["Rb", "2e", 0.1763, 0.25, 0.0363], ["Li", "2e", 0.764, 0.25, 0.2029], ["Ba", "2e", 0.2878, 0.25, 0.5806], ["Cl", "2e", 0.5693, 0.25, 0.372], ["Cl", "2e", 0.6121, 0.25, 0.9285], ["Cl", "4f", -0.0091, 0.4979, 0.7096]], "relaxed_in": "r²SCAN+rVV10", "starting_structure": "a calculated one from the Alexandria database"}, "values": {"electron_mass_mₑ": 0.49, "electron_masses_by_direction_mₑ": {"along b": 0.4, "at 11° from c": 0.52, "at 11° from the normal to the bc plane": 0.62}, "electron_density_of_states_mass_mₑ": 0.49, "effective_density_of_conduction_states_at_300_K_per_cm3": 8.5e+18, "conduction_bottom_at": "Γ", "distance_to_the_next_conduction_band_eV": 0.64, "hole_mass_mₑ": 1.6, "hole_masses_by_direction_mₑ": {"along b": 0.57, "along c": 19, "normal to the bc plane": 28}, "hole_density_of_states_mass_mₑ": 4.6, "effective_density_of_valence_states_at_300_K_per_cm3": 2.4e+20, "valence_top_at": "Γ", "distance_to_the_next_valence_band_eV": 0.0}, "ground_state": {"method": "r²SCAN+rVV10", "program": "dft", "energy_above_hull_meV_per_atom": 32, "magnetic_order": "none"}, "run_times": {"this_property": ["r²SCAN+rVV10 single point with band energies, 5 runs (14 atoms, 24 k-points): from 10 s (bands at 48 k-points) to 43 s (bands at 255 k-points) on 16 vCPUs (Intel Xeon), summing to 1.9 min.", "BoltzTraP2, band interpolation and Boltzmann transport (14 atoms, 6 bands, 487 irreducible k-points): 4 s on 4 vCPUs (Intel Xeon).", "Together these used 31 vCPU-minutes."]}}